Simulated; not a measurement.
{"formula": "La12Co7Al", "space_group": "R-3", "property": "magnetic moments under pressure", "method": {"name": "r²SCAN, from cells of slightly less and more volume with the shape and atoms relaxed, at 0 K", "program": "dft", "known_error": "In our tests of r²SCAN on three strongly magnetic metals, the net moment's fall with pressure was within 12% of the measured one in two of them, but three times too small in YFe₂, and in 29 crystals whose d ln m/d ln V was 1 or more, another meta-GGA found no magnetic order in half, and typically differed by a factor of two in the rest."}, "notes": ["The remaining notes are on the crystal's structure and ground state.", "r²SCAN puts the magnetic metals Cr, Fe and Co too low in energy beside many of their compounds, so one that has been made can seem unstable, most of all where that element is among its competing phases."], "caution": "The crystal's structure or ground state is in some doubt; see the notes after the results.", "structure": {"cell": {"a": 14.557, "c": 9.031}, "sites": [["La", "18f", -0.0094, 0.433, 0.8302], ["La", "18f", 0.0546, 0.1632, 0.7939], ["Co", "3a", 0, 0, 0], ["Co", "18f", 0.0651, 0.1813, 0.4184], ["Al", "3b", 0, 0, 0.5]], "relaxed_in": "r²SCAN", "starting_structure": "a calculated one from the Alexandria database"}, "values": {"log_moment_slope_with_log_volume": 10.7, "hydrostatic_bulk_modulus_GPa": 27.0}, "ground_state": {"method": "r²SCAN", "program": "dft", "energy_above_hull_meV_per_atom": 95, "magnetic_order": "antiferromagnetic", "kind_of_order_is_decided_in_this_method": false}, "notes_on_the_results": {"notes": ["With 2% less and more volume (steps of 0.02 in ln V), and the shape and atoms relaxed, in the same magnetic order, the pressure changes by +0.55 and −0.52 GPa, which is a bulk modulus of 27.0 GPa. Each 1% of volume changes a by 0.36% and c by 0.27%.", "The integral of the spin density's size, which is 0.08 μB per atom, changes by −22.54% when squeezed and by +20.22% when stretched, so d ln m/d ln V is 10.69.", "The remaining notes are on the crystal's structure and ground state.", "The magnetic order is undecided, since the lowest states are too close to rank with confidence. DFT often gives a metal weak moments that the real one lacks, so this one's may not be real."]}, "run_times": {"this_property": ["r²SCAN relaxation in a fixed cell, 5 runs (40 atoms, 100 k-points, spin-polarised): from 4.2 min (2 steps) to 17 min (5 steps) on 16 vCPUs (Intel Xeon), summing to 54 min."]}}